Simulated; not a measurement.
{"formula": "LaTeCl", "space_group": "P4/nmm", "property": "lattice thermal conductivity", "of": {"temperature_K": 300}, "method": {"name": "the phonons' Boltzmann equation with three-phonon, four-phonon and isotope scattering, and wave-like tunnelling between branches, on forces from r²SCAN+rVV10", "program": "The DFT code, phono3py 4.13 and FourPhonon 1.3, with our own scripts for the force constants", "known_error": "In our test of r²SCAN near 300 K on 44 crystals that are bonded in three dimensions, it lay typically 13% above single crystals' measured values and 50% above polycrystals', and one in ten was off by a factor of 2."}, "notes": ["The crystal is taken as perfectly ordered, and any mixing of its elements on one kind of site, as in a solid solution, would usually lower the conductivity, and greatly if their masses differ widely.", "The conductivity is a mean over directions, for the perfect lattice as it is at 0 K, whether or not that survives to this temperature.", "The force constants were fitted to the forces in 108 randomly displaced supercells, with Born charges found by perturbation theory with r²SCAN.", "The strongest bonds set the cubic forces' share, which says little of a loosely held atom.", "The carriers' medians are weighted by the heat that each mode carries, and that of the free path needn't be the product of the other two. These medians follow whichever modes still carry the heat, so more scattering can raise them.", "Branches are counted from the lowest at each wavevector.", "The phonons' mesh has 2,025 wavevectors, and a listed mode's share of the heat is that of all its equivalent wavevectors together. The modes nearest Γ also stand for the longer waves that the mesh misses, so their shares, and those of the lowest frequencies, depend on the mesh.", "Tunnelling between branches is in the conductivity, and is left out of the shares of the heat and of the medians.", "Wavevectors q are in the reciprocal axes of the conventional cell.", "The values leave out spin–orbit coupling.", "The remaining notes are on the crystal's structure and ground state.", "With spin–orbit coupling a gap in r²SCAN+rVV10 is usually too narrow, so it needn't be nearer the real one than the gap without."], "caution": "The crystal's structure or ground state is in some doubt; see the notes after the results.", "structure": {"origin_choice": 2, "cell": {"a": 4.535, "c": 8.274}, "sites": [["La", "2c", 0.25, 0.25, 0.241], ["Te", "2c", 0.25, 0.25, 0.6389], ["Cl", "2a", 0.75, 0.25, 0]], "relaxed_in": "r²SCAN+rVV10", "starting_structure": "a calculated one from the Materials Project"}, "values": {"conductivity_W_per_m_K": 4.2, "conductivity_by_axis_W_per_m_K": {"a": 4.6, "b": 4.6, "c": 3.5}, "isotopically_pure_conductivity_W_per_m_K": 4.3, "conductivity_in_100_nm_grains_W_per_m_K": 3.3, "conductivity_by_axis_within_one_100_nm_grain_W_per_m_K": {"a": 3.7, "b": 3.7, "c": 2.5}, "frequency_below_which_heat_is_carried_in_100_nm_grains_cm-1": {"50%": 76, "90%": 183}, "percent_of_heat_by_the_lowest_three_branches_in_100_nm_grains": 45, "lattice_thermal_diffusivity_mm2_per_s": 3.0, "isochoric_heat_capacity_MJ_per_m3_K": 1.41, "heat_carriers": {"median_free_path_nm": 13, "median_speed_km_per_s": 2.1, "median_lifetime_ps": 7.3, "percent_of_heat_capacity_that_carries_half_the_heat": 5.2}, "frequency_below_which_heat_is_carried_cm-1": {"50%": 66, "90%": 173}, "percent_of_heat_by_frequency_cm-1": {"0 to 25": 15, "25 to 50": 21, "50 to 75": 21, "75 to 100": 15, "100 to 125": 8, "125 to 150": 5, "150 to 175": 6, "175 to 200": 4, "200 to 225": 4, "over 225": 2}, "percent_of_heat_by_branch": {"1": 19, "2": 15, "3": 19, "4": 7, "5": 8, "6": 2, "7 to 18": 29}, "modes_that_carry_the_most_heat": [{"branch": 3, "at": "q = (1/15, 0, 0)", "equivalent_wavevectors": 4, "frequency_cm-1": 20, "speed_km_per_s": 4.0, "lifetime_ps": 70, "percent_of_heat": 2.5}, {"branch": 3, "at": "q = (1/15, 0, 1/9)", "equivalent_wavevectors": 8, "frequency_cm-1": 27, "speed_km_per_s": 4.0, "lifetime_ps": 38, "percent_of_heat": 2.3}, {"branch": 3, "at": "q = (0, 0, 1/9)", "equivalent_wavevectors": 2, "frequency_cm-1": 19, "speed_km_per_s": 4.3, "lifetime_ps": 96, "percent_of_heat": 1.8}, {"branch": 1, "at": "q = (1/15, 0, 1/9)", "equivalent_wavevectors": 8, "frequency_cm-1": 15, "speed_km_per_s": 2.3, "lifetime_ps": 80, "percent_of_heat": 1.5}, {"branch": 1, "at": "q = (1/15, 0, 0)", "equivalent_wavevectors": 4, "frequency_cm-1": 11, "speed_km_per_s": 2.2, "lifetime_ps": 110, "percent_of_heat": 1.2}, {"branch": 1, "at": "q = (1/15, 1/15, 0)", "equivalent_wavevectors": 4, "frequency_cm-1": 14, "speed_km_per_s": 1.9, "lifetime_ps": 140, "percent_of_heat": 1.0}, {"branch": 3, "at": "q = (1/15, 1/15, 1/9)", "equivalent_wavevectors": 8, "frequency_cm-1": 35, "speed_km_per_s": 4.0, "lifetime_ps": 16, "percent_of_heat": 0.9}, {"branch": 1, "at": "q = (1/15, 1/15, 1/9)", "equivalent_wavevectors": 8, "frequency_cm-1": 17, "speed_km_per_s": 2.0, "lifetime_ps": 63, "percent_of_heat": 0.9}], "heat_capacity_weighted_anharmonic_linewidth_percent_of_frequency": 1.6, "cubic_forces_at_classical_thermal_displacements_percent_of_harmonic": 16, "four_phonon_percent_of_heat_carrying_phonons_scattering": 8, "tunnelling_percent_of_conductivity": 3}, "ground_state": {"method": "r²SCAN+rVV10", "program": "dft", "energy_above_hull_meV_per_atom": 0, "magnetic_order": "none"}, "notes_on_the_results": {"notes": ["The conductivity would be 10% higher without four-phonon scattering, and 1% lower in the relaxation-time approximation.", "Our own correction for the longest sound waves, which phono3py's mesh samples poorly, gives 6% of the conductivity.", "The grains' walls are taken to scatter every phonon. The conductivity in grains includes 0.11 W/(m K) of tunnelling, which was calculated again with the walls' scattering added to the modes' widths. The values by axis within one grain include tunnelling.", "By the fitted force constants, the lowest optical mode at Γ is 63 cm⁻¹, moving the atoms mostly perpendicular to c, with 65% of its kinetic energy on La and 34% on Te; and the lowest mode of the waves that double the cell, at Z, is 42 cm⁻¹, moving the atoms mostly perpendicular to c, with 59% of its kinetic energy on Te and 41% on La. A mode can be low because its atoms are heavy, so these shares needn't show which atom is held most loosely.", "A separate calculation of its harmonic spectrum, by frozen waves, found no imaginary mode at its own wavevectors.", "The remaining notes are on the crystal's structure and ground state.", "At its size, the gap in r²SCAN+rVV10 is typically 20 to 40% too narrow, by our tests, and can be under half the real one."]}, "run_times": {"this_property": ["Drawing of randomly displaced supercells: 1 s on 4 vCPUs (Intel Xeon).", "r²SCAN+rVV10 single point, 66 runs: from 7 s (24 atoms, 12 k-points) to 21 s (30 atoms, 3×3×3 k-mesh) on 16 vCPUs (AMD EPYC), summing to 11 min.", "r²SCAN+rVV10 single point, 46 runs: from 13 s (18 atoms, 12 k-points) to 23 s (24 atoms, 2×2×2 k-mesh) on 4 vCPUs (AMD EPYC), summing to 14 min.", "r²SCAN DFPT permittivity and Born charges with their ground state (6 atoms, 128 k-points, further k-points of its own for the field's response): 50 s on 4 vCPUs (AMD EPYC).", "phono3py and FourPhonon, phonon Boltzmann transport with three-phonon scattering and randomly sampled four-phonon processes, after a fit of force constants to given forces (6 atoms, 2,025 three-phonon q-points): 3.5 min on 16 vCPUs (AMD EPYC).", "Together these used 4.8 vCPU-hours."]}}